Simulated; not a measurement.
{"formula": "La2Pt4Sb3As", "space_group": "P-4m2", "property": "band gap", "method": {"name": "HSE06, without phonons or spin–orbit coupling, but for the values that name the coupling", "program": "dft", "known_error": "In our tests HSE06 closed several narrow gaps, of up to 0.3 eV, and an optical one of 0.75 eV. A zero can also be false where the real crystal has a lower symmetry."}, "values": {"band_gap_eV": 0.0, "band_gap_with_spin_orbit_eV": 0.0}, "structure": {"cell": {"a": 4.68, "c": 10.164}, "sites": [["La", "2g", 0, 0.5, 0.2487], ["Pt", "1a", 0, 0, 0], ["Pt", "1b", 0.5, 0.5, 0], ["Pt", "2g", 0, 0.5, 0.6138], ["Sb", "1c", 0.5, 0.5, 0.5], ["Sb", "2g", 0, 0.5, 0.8706], ["As", "1d", 0, 0, 0.5]], "relaxed_in": "r²SCAN", "starting_structure": "a calculated one from the Alexandria database"}, "ground_state": {"method": "r²SCAN", "program": "dft", "energy_above_hull_meV_per_atom": 54, "band_gap_eV": 0.0, "band_gap_with_spin_orbit_eV": 0.0, "magnetic_order": "none"}, "notes_on_the_results": {"notes": ["When HSE06 is made self-consistent with spin–orbit coupling, there is still no gap."]}, "run_times": {"this_property": ["HSE06 single point with band energies (10 atoms, 64 k-points, bands at 6 k-points): 27 s on 16 vCPUs (AMD EPYC).", "r²SCAN+SOC single point with band energies (10 atoms, 128 k-points, with a search for the band edges over many further k-points): 25 s on 16 vCPUs (AMD EPYC).", "HSE06+SOC single point with band energies (10 atoms, 64 k-points, bands at 2 k-points): 3.5 min on 32 vCPUs (Intel Xeon).", "Together these used 2.1 vCPU-hours."]}}